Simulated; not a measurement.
{"formula": "HoRhGe2", "space_group": "Immm", "property": "phonon-limited electrical resistivity", "method": {"name": "Harmonic phonons and their coupling to the electrons by linear response in r²SCAN, without spin–orbit coupling, and then the Boltzmann equation, whose result our own script scales to the converged plasma energy", "program": "our DFT code", "known_error": "In our tests it gave 0.35 to 1.6 times the measured resistivities of 37 compounds, and typically 0.85 times, but no crystal in those tests has 4f moments."}, "notes": ["The mesh of phonons stands for a supercell 13 Å wide. The electrons' smearing of 0.4 eV, with which the phonons were calculated, can hide a weak charge-density wave. For the sums over the Fermi surface, the phonons and their coupling were interpolated onto a much denser mesh.", "The resistivity that is given without an axis is the inverse of the conductivity's mean over directions, the mean free path is a mean too, and the plasma energy a root mean square.", "The 4f moments of Ho, which would scatter the carriers too, are left out.", "In our tests on 20 superconductors, λ in r²SCAN was typically 1.5 times the value inferred from experiment.", "The remaining notes are on the crystal's structure and ground state.", "Ho is calculated as trivalent, with its 4f electrons held in the core, so their moment and levels are left out. Its PAW file is pslibrary's, regenerated with an added f projector that was set by agreement with VASP."], "caution": "Some of these results are doubtful; see the notes after them.", "values": {"resistivity_300K_microohm_cm": 37, "resistivity_by_axis_300K_microohm_cm": {"a": 17, "b": 100, "c": 75}, "resistivity_rise_300K_percent_per_K": 0.35, "resistivity_77K_microohm_cm": 6.9, "resistivity_of_8nm_wire_along_best_of_three_axes_300K_microohm_cm": 24, "current_weighted_mean_free_path_300K_nm": 7.6, "drude_lifetime_300K_fs": 12, "electronic_thermal_conductivity_by_wiedemann_franz_300K_W_per_m_K": 20, "plasma_energy_eV": 3.3, "plasma_energy_by_axis_eV": {"a": 4.9, "b": 2.0, "c": 2.2}, "root_mean_square_fermi_speed_1e6_m_per_s": 0.57, "states_of_both_spins_at_fermi_level_per_eV_per_atom": 0.24, "electron_phonon_coupling_lambda": 0.34, "transport_electron_phonon_coupling": 0.35, "phonon_energy_below_which_half_of_the_transport_coupling_lies_meV": 12, "phonon_energy_below_which_half_of_the_resistivity_at_77K_lies_meV": 10}, "structure": {"cell": {"a": 4.248, "b": 8.832, "c": 15.838}, "sites": [["Ho", "4g", 0, 0.2352, 0], ["Ho", "4i", 0, 0, 0.2059], ["Rh", "8l", 0, 0.2483, 0.3538], ["Ge", "4i", 0, 0, 0.4215], ["Ge", "4j", 0.5, 0, 0.0774], ["Ge", "8l", 0, 0.3467, 0.1985]], "relaxed_in": "r²SCAN", "starting_structure": "a calculated one from the Open Quantum Materials Database"}, "ground_state": {"method": "r²SCAN", "program": "our DFT code", "energy_above_hull_meV_per_atom": 0, "magnetic_order_without_4f_moments": "none"}, "notes_on_the_results": {"notes": ["In μΩ cm, the resistivity is 1207 times the transport coupling, λ_tr, over the square of the plasma energy in eV, times 0.97 for how fully 300 K excites the phonons, and times 0.98 for the rest: the current favours the states that scatter least, and the bands change within kT of the Fermi level. The rise with temperature and the value at 77 K are by Ziman's formula, which at 77 K lay 10 to 80% above the full Boltzmann equation in our tests.", "The wire is a square one along a, the best of three directions at right angles, whose walls scatter every electron diffusely. Wires in other directions may differ: in our two tests on cubic metals, they gave up to 7% more in NiAl, and about twice as much in ReO₃.", "The mean free path isn't scaled to the converged plasma energy, and its convergence with the mesh for the Fermi surface wasn't checked. With an eighth of the points on the mesh for the Fermi surface, the resistivity comes out 1% higher, and the wire's differs by 1%. The full mesh's density of states is within 3% of the converged one. The phonons' own mesh wasn't refined. The phonons were calculated directly at none of the wavevectors that would double the primitive cell, so an instability there could be missed."]}, "run_times": {"this_property": ["Our DFT code, r²SCAN single point (16 atoms, 40 k-points): 11 s on 4 vCPUs (Intel Xeon).", "Our DFT code, r²SCAN single point (16 atoms, 288 k-points): 19 s on 16 vCPUs (Intel Xeon).", "Our DFT code, r²SCAN relaxation (16 atoms, 135 k-points, 3 steps): 18 s on 16 vCPUs (Intel Xeon).", "Our DFT code, r²SCAN DFPT electron–phonon coupling with its ground state, Boltzmann resistivity and Eliashberg equations (16 atoms, 243 k-points, 9-point q-mesh, 4,608-point fine k- and q-mesh): 1.8 h on 60 vCPUs (Intel Xeon).", "Together these used 105 vCPU-hours."]}}